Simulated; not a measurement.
{"formula": "MgSi23", "space_group": "Pm-3n", "property": "surface energy and work function", "of": {"face": "(1 1 0)", "termination": "half a plane of Si, with Si at 0.54 Å and 2 Si at 0.97 Å beneath it as cut"}, "method": {"name": "r²SCAN on a slab", "program": "dft"}, "notes": ["The cut leaves half of one plane on each side, and a face that ends in a whole plane can have very different values.", "The cut breaks 8.2 Si–Si (2.37 to 2.38 Å) bonds per nm², for the two new faces together.", "The slab is bare and stoichiometric. A learned potential (PET-OMat) chose its cut and starting positions, from which r²SCAN relaxed it, with its middle held."], "caution": "Some of these results are doubtful; see the notes after them.", "structure": {"cell": {"a": 10.193}, "sites": [["Mg", "2a", 0, 0, 0], ["Si", "6c", 0.25, 0, 0.5], ["Si", "16i", 0.183, 0.183, 0.183], ["Si", "24k", 0, 0.3079, 0.117]], "relaxed_in": "r²SCAN", "starting_structure": "a calculated one from the Alexandria database", "slab": {"atoms": 96, "thickness_A": 14.4, "surface_cell": {"a": 10.19, "b": 14.42, "gamma": 90.0}}}, "values": {"surface_energy_J_per_m2": null, "work_function_eV": null}, "ground_state": {"method": "r²SCAN", "program": "dft", "energy_above_hull_meV_per_atom": 128, "magnetic_order": "none"}, "notes_on_the_results": {"notes": ["More than 3.5 Å below the face, neighbouring atoms move 0.8 Å against each other as the slab relaxes, so it may no longer be a piece of this crystal. So its figures are unreliable, and none is given as a value.", "The remaining notes are on the crystal's structure and ground state.", "The ground state's bands, in r²SCAN, touch or overlap only slightly, and that functional can close a real gap."], "on_the_method": {"known_error": "None applies, since it gives no value."}}, "run_times": {"this_property": ["The learned potential PET-OMat, first guess at the structure, which DFT may not use (48 atoms): 9 s on 4 vCPUs (Intel Xeon).", "The learned potential PET-OMat, screening and relaxations of candidate slabs, 4 runs: from 2.1 min (at most 112 atoms, 3 faces) to 9.9 min (at most 200 atoms, 4 faces) on 16 vCPUs, summing to 18 min.", "r²SCAN relaxation in a fixed cell (96 atoms, 9 k-points, cell with vacuum, 7 steps): 6 s on one H100 GPU.", "r²SCAN relaxation in a fixed cell, 4 runs (cell with vacuum): from 67 s (48 atoms, 16 k-points, 7 steps) to 2.6 min (96 atoms, 12 k-points, 8 steps) on 16 vCPUs, summing to 6.9 min.", "r²SCAN single point, 2 runs: 4 s (48 atoms, 192 k-points) and 4 s (96 atoms, 16 k-points, cell with vacuum) on one H100 GPU.", "r²SCAN single point, 4 runs (cell with vacuum): from 55 s (48 atoms, 36 k-points) to 2.2 min (96 atoms, 24 k-points) on 16 vCPUs (Intel Xeon), summing to 6.9 min.", "r²SCAN single point, 2 runs (48 atoms): 91 s (252 k-points) and 3.9 min (216 k-points) on 4 vCPUs (Intel Xeon).", "Together these used 8.8 vCPU-hours and 14 s of an H100.", "These runs were for 5 cuts of its faces together."]}}